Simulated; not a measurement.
{"formula": "K2LiRhCl6", "space_group": "P-3m1", "property": "band gap", "method": {"name": "HSE06, without phonons or spin–orbit coupling, but for the values that name the coupling", "program": "our DFT code", "known_error": "In our tests on 13 compounds of Ru, Rh or Os without moments, to which it gave under 2.3 eV, HSE06's gap was always wider than the measured one, by 0.35 eV on average."}, "notes": ["If this gap lies between the filled and the empty d levels of Rh, excitations within that shell can absorb light far below it."], "values": {"band_gap_eV": 3.3, "gap_type": "indirect", "valence_top_at": "M", "conduction_bottom_at": "L", "least_direct_gap_eV": 3.34, "least_direct_gap_at": "L", "band_gap_with_spin_orbit_eV": 3.28}, "structure": {"cell": {"a": 6.775, "c": 5.941}, "sites": [["K", "2d", "1/3", "2/3", 0.289], ["Li", "1a", 0, 0, 0], ["Rh", "1b", 0, 0, 0.5], ["Cl", "6i", 0.1626, 0.8374, 0.7311]], "relaxed_in": "r²SCAN+rVV10", "starting_structure": "a calculated one, made by putting other elements into a structure from the Materials Project or the Crystallography Open Database and relaxing it with the learned potential PET-OMat"}, "ground_state": {"method": "r²SCAN+rVV10", "program": "our DFT code", "energy_above_hull_meV_per_atom": 0, "band_gap_eV": 1.95, "magnetic_order": "none"}, "repeats": [{"of": "relaxation and ground state", "report": ["VASP relaxed K₂LiRhCl₆ again in r²SCAN+rVV10, from our DFT code's structure but with its own starting spins, with VASP's own PAW files and energies of the elements. Our DFT code's values are in brackets.", "It has space group P-3m1, with a = 6.776 Å (6.775 Å), c = 5.940 Å (5.941 Å), and no atom shifted by more than 0.003 Å within the cell.", "Formation energy: −1.742 eV per atom (−1.744).", "Volume: 23.62 Å³ per atom (23.62).", "Gap in HSE06: 3.31 eV (3.30).", "Gap in r²SCAN+rVV10: 1.95 eV (1.95).", "For the gap, VASP ran HSE06 on a coarse k-mesh. Its gap is corrected by the change in our DFT code's from that mesh to the ground state's, which is under 0.01 eV."], "run_times": {"this_calculation": ["The learned potential PET-OMat, finite-difference Hessian to precondition DFT's relaxation (10 atoms): 13 s on 4 vCPUs (AMD EPYC).", "Our DFT code, HSE06 single point with band energies (10 atoms, 18 k-points, bands at 2 k-points): 8 s on 16 vCPUs (AMD EPYC)."]}}, {"of": "a study of the band edges with spin–orbit coupling", "report": ["VASP calculated the crystal again in r²SCAN with spin–orbit coupling, self-consistently and with no atom moved. VASP's levels were taken at the k-points of our DFT code's edges. The bands without the coupling are our DFT code's.", "Band gap with the coupling: 1.94 eV, indirect, from M to L. At the conduction edge's k-point the direct gap is only 37 meV wider.", "Without the coupling, neither edge is a threefold level that lies clear of the other bands, so no split-off energy is given.", "The crystal has an inversion, which with time reversal keeps every level twofold, so no band's spins are split."]}], "notes_on_the_results": {"notes": ["The gap with spin–orbit coupling is HSE06's, less the 0.02 eV that the coupling takes from the gap in r²SCAN on this structure."]}, "run_times": {"this_property": ["Our DFT code, HSE06 single point (10 atoms, 48 k-points): 15 s on 16 vCPUs (AMD EPYC).", "Our DFT code, r²SCAN single point, 2 runs (10 atoms): 6 s (48 k-points) and 9 s (180 k-points) on 4 vCPUs (AMD EPYC).", "Our DFT code, r²SCAN single point with band energies, 3 runs (10 atoms, 48 k-points): from 7 s (bands at 15 k-points) to 10 s (bands at 53 k-points) on 4 vCPUs (AMD EPYC), summing to 25 s.", "Our DFT code, r²SCAN+SOC single point with band energies (10 atoms, 48 k-points, with a search for the band edges over many further k-points): 8 s on 16 vCPUs (AMD EPYC).", "Together these used 8.8 vCPU-minutes.", "Of these, the runs added for a study of the band edges with spin–orbit coupling (methods run: r²SCAN, r²SCAN+SOC) used 4.8 vCPU-minutes.", "A calculation may also rest on runs that weren't added for it."]}}